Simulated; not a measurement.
{"formula": "Ca2NbO3N", "space_group": "Cmc2_1", "property": "Seebeck coefficient against doping and temperature", "of": {"carriers": "holes"}, "method": {"name": "Boltzmann equation at a constant relaxation time, on HSE06's bands with spin–orbit coupling, as our own script fitted them to its levels and r²SCAN's", "program": "The DFT code and BoltzTraP2 26.3.1", "known_error": "In our only tests with gaps over 1 eV in r²SCAN, on three oxides and TiCoSb, whose gaps reach 2.2 eV, it fell short of all 14 measured coefficients, typically by a third."}, "notes": ["BoltzTraP2 interpolated the bands from 324 k-points that symmetry leaves distinct, and misses further points near the edges by about 2 meV.", "Each mass is that of one parabolic band with as many holes and the same conductivity or Seebeck coefficient.", "While one sign of carrier conducts, the coefficient depends on how the relaxation time changes with energy, and not on its length. The second set of values has scattering in proportion to the density of states, which in doped crystals missed measurements by more, nearly always falling short, and sometimes had the wrong sign.", "Doping only moves the Fermi level in the static crystal's bands, which is crude at 10²¹ per cm³. Phonon drag and polarons are left out, and whether the crystal can be so doped or so heated isn't calculated.", "The remaining notes are on the crystal's structure and ground state.", "In a wide-gap oxide of Ti, V, Nb, Ta, Mo or W, the gap in r²SCAN is typically 0 to 15% below the measured edge of absorption, by our tests."], "caution": "Some of these results are doubtful; see the notes after them.", "structure": {"cell": {"a": 11.104, "b": 6.1, "c": 5.836}, "sites": [["Ca", "8b", 0.148, 0.155, 0], ["Nb", "4a", 0, 0.3088, 0.4592], ["O", "4a", 0, 0.08, 0.7026], ["O", "8b", 0.1695, 0.2167, 0.398], ["N", "4a", 0, 0.4299, 0.1207]], "relaxed_in": "r²SCAN", "starting_structure": "a guess, made by putting other elements into another crystal's structure, and relaxing or resizing it with learned potentials"}, "values": {"net_doping_per_cm3": [1e+18, 1e+19, 1e+20, 1e+21], "seebeck_coefficient_microvolt_per_K": {"300 K": [775, 577, 379, 189], "600 K": [843, 645, 447, 250], "900 K": [867, 669, 470, 271]}, "seebeck_coefficient_with_scattering_by_density_of_states_microvolt_per_K": {"300 K": [728, 530, 334, 153], "600 K": [834, 635, 438, 247], "900 K": [874, 675, 477, 280]}, "seebeck_coefficient_by_axis_microvolt_per_K": {"a": {"300 K": [742, 543, 346, 153], "600 K": [794, 596, 397, 198], "900 K": [825, 627, 429, 230]}, "b": {"300 K": [779, 581, 383, 192], "600 K": [841, 643, 445, 247], "900 K": [868, 670, 472, 273]}, "c": {"300 K": [777, 579, 381, 190], "600 K": [847, 649, 450, 253], "900 K": [869, 671, 472, 273]}}, "conductivity_over_relaxation_time_1e18_per_ohm_m_s": {"300 K": [0.0063, 0.063, 0.63, 6.0], "600 K": [0.0053, 0.053, 0.53, 5.2], "900 K": [0.0047, 0.047, 0.47, 4.6]}, "conductivity_over_relaxation_time_by_axis_1e18_per_ohm_m_s": {"a": {"300 K": [0.0013, 0.013, 0.12, 1.1], "600 K": [0.00076, 0.0075, 0.075, 0.68], "900 K": [0.00053, 0.0053, 0.053, 0.49]}, "b": {"300 K": [0.0043, 0.043, 0.43, 4.2], "600 K": [0.0037, 0.037, 0.36, 3.5], "900 K": [0.0032, 0.032, 0.32, 3.1]}, "c": {"300 K": [0.013, 0.13, 1.3, 13], "600 K": [0.012, 0.12, 1.2, 11], "900 K": [0.01, 0.1, 1.0, 10]}}, "fermi_level_below_the_valence_band_top_eV": {"300 K": [-0.17, -0.11, -0.05, 0.02], "600 K": [-0.4, -0.28, -0.16, -0.03], "900 K": [-0.64, -0.46, -0.28, -0.09]}, "conductivity_mass_in_electron_masses": {"300 K": [4.5, 4.5, 4.5, 4.7], "600 K": [5.3, 5.3, 5.3, 5.5], "900 K": [6.0, 6.0, 6.0, 6.1]}, "seebeck_mass_in_electron_masses": {"300 K": [8.9, 8.9, 8.9, 8.7], "600 K": [7.5, 7.5, 7.5, 7.3], "900 K": [6.0, 6.0, 6.0, 5.8]}, "highest_power_factor_over_relaxation_time_1e10_W_per_m_K2_s": {"300 K": 21, "600 K": 32, "900 K": 34}, "doping_at_that_power_factor_per_cm3": {"300 K": 1e+21, "600 K": 1e+21, "900 K": 1e+21}, "seebeck_coefficient_at_that_power_factor_microvolt_per_K": {"300 K": 189, "600 K": 250, "900 K": 271}, "gap_of_these_bands_eV": 4.32}, "ground_state": {"method": "r²SCAN", "program": "dft", "energy_above_hull_meV_per_atom": 2, "magnetic_order": "none"}, "notes_on_the_results": {"notes": ["The bands are r²SCAN's, corrected by a fit to HSE06's own levels at 50 k-points. Near the edges the fit misses a point that is left out of it by about 7 meV, on average.", "The bands have a gap of 4.32 eV, against a gap of 3.49 eV in r²SCAN with spin–orbit coupling.", "Within 0.3 eV of their top, the valence bands have maxima at the zone-boundary point k = (1, 0, 0) (one valley), at Γ (one valley), at a point near k = (0.64, 0, 0) (2 valleys, in one spin–orbit branch, 0.03 eV lower), at the zone-boundary point k = (1, 0, 0) (one valley, in one spin–orbit branch, 0.03 eV lower) and further off at other points. Here k is in the reciprocal axes of the conventional cell. Near the conduction band's bottom the fit misses one of HSE06's own levels by 44 meV. Valleys with a barrier of under 15 meV between them count as one. Where the coupling parts the spins, a valley that is named for a point may lie beside it.", "The values without an axis are for grains of all orientations side by side. It can conduct under 5% as well along a as it does at best, so the coefficient there is of little use.", "The highest power factor is sought among the dopings of 10¹⁷ to 10²¹ per cm³ that give the coefficient the carriers' own sign, and leave the Fermi level within 0.5 eV of the gap. At 300, 600 and 900 K it is still rising at one of those limits."]}, "run_times": {"this_property": ["r²SCAN+SOC single point with band energies, 6 runs (14 atoms, 48 k-points): from 10 s (bands at 8 k-points) to 76 s (bands at 114 k-points) on 16 vCPUs, summing to 3.1 min.", "Gaussian-process model of a hybrid's correction to the bands, 4 runs: 2 to 5 s each on 4 vCPUs (AMD EPYC), summing to 13 s.", "HSE06+SOC single point with band energies, 3 runs (14 atoms, 3×3×3 k-mesh, light settings): from 76 s (bands at 12 k-points) to 94 s (bands at 18 k-points) on 16 vCPUs (AMD EPYC), summing to 4.3 min.", "BoltzTraP2, band interpolation and Boltzmann transport (14 atoms, 26 bands, 324 irreducible k-points): 11 s on 4 vCPUs (AMD EPYC).", "BoltzTraP2, band interpolation and search for valleys (14 atoms, 26 bands, 324 irreducible k-points): 3 s on 4 vCPUs (AMD EPYC).", "Together these used 2.0 vCPU-hours."]}}